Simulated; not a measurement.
{"material": "amorphous Ti₀.₆Al₀.₄O₁.₈ on GaN", "family": "amorphous insulators on GaN and silicon carbide", "design": {"channel": "GaN", "host": "Ti", "guest": "Al", "share": 0.4, "nitrogen": 0}, "what": "one cell of amorphous Ti₀.₆Al₀.₄O₁.₈", "formula": "Al16Ti24O72", "method": "Quenched from the melt with the learned potential PET-MAD, which also gave the vibrations, and relaxed with its cell in r²SCAN (our DFT code). The gap with vibrations is from one snapshot, so its difference from the gap at rest is noisy. A gap is at Γ. It passes over one filled level for every 20 anions, and up to as many empty ones that are spread over fewer than ten atoms. The optical permittivity is from r²SCAN in VASP.", "check_against_measurements": {"summary": "Barriers for holes were compared with 18 photoemission values from three groups, mostly of simple oxides on GaN. A change of insulator within one group's values was 0.63 eV off, against 1.03 eV for predicting no change, but among the metal oxides alone it was hardly better than predicting no change. Barriers for electrons failed the same check (1.6 eV off, no better than no change), and oxynitrides, the interface's own dipole and the other properties are unchecked.", "properties": {"barrier for holes": {"bar": "missed, with an error in a change of 0.63 eV, where 0.5 was allowed and predicting no change gives 1.03", "least_change_taken_as_resolved": "0.65 eV"}}, "failed": {"barrier for electrons": "an error in a change of 1.63 eV, against a bar of 0.50 and 1.60 for predicting no change"}}, "known_limit": "Against 12 measured cases on GaN and SiC, ten of this method's conduction edges were within about 0.8 eV, as often high as low. MgO's was about 3 eV too low, and that of an oxide of Al and Ti 1.5 eV too high. So a change in the barrier for electrons between insulators was no better than predicting none.", "caveats": ["By our own rule, a cell is partly crystallised if its cations' strongest Bragg peak is over half a perfect crystal's. Glassy ones have 0.15 to 0.4 of it, and some lie between.", "The hybrid's gaps of these glasses can miss those of real films by about 2 eV either way. Silica's is 9.9 eV against a measured 8.9 (Afanas'ev and Stesmans, 2000), and MgO's barriers on GaN are 2.3 eV for holes and 0.1 for electrons, against a measured 1.2 and 2.8 (Supardan and colleagues, 2019)."], "quench_ps": 13.8, "partly_crystallised": false, "density_g_cm3": 3.337, "optical_permittivity_zz": 4.101, "gap_ev": {"r2scan": 3.328, "hse06": 4.432, "dielectric_dependent_pbe0": 5.105, "dielectric_dependent_pbe0_with_vibrations": 4.868}, "cations": {"Al": {"anions_around": 4.562, "median_bond_angstrom": 1.795}, "Ti": {"anions_around": 5.583, "median_bond_angstrom": 1.934}}, "largest_force_left_ev_angstrom": 0.035, "structure_from_learned_potential": {"lattice_angstrom": [[11.179, 0.0, 0.0], [0.0, 11.179, 0.0], [0.0, 0.0, 11.179]], "sites_fractional": [["Al", 0.2628, 0.5384, 0.786], ["O", 0.5111, 0.3856, 0.0648], ["Ti", 0.8115, 0.5962, 0.0769], ["O", 0.5409, 0.2487, 0.8647], ["Ti", 0.7263, 0.3713, 0.4192], ["Al", 0.3804, 0.6777, 0.5708], ["Al", 0.9304, 0.4709, 0.6035], ["O", 0.7186, 0.2008, 0.0461], ["O", 0.594, 0.1561, 0.6664], ["O", 0.8076, 0.2972, 0.3005], ["O", 0.4289, 0.1398, 0.4818], ["Ti", 0.2904, 0.056, 0.3984], ["Ti", 0.4688, 0.2934, 0.5817], ["O", 0.3979, 0.0348, 0.7809], ["O", 0.9219, 0.2894, 0.9778], ["O", 0.9485, 0.781, 0.9015], ["O", 0.5523, 0.9431, 0.6232], ["Ti", 0.5083, 0.2095, 0.3259], ["O", 0.3575, 0.9233, 0.0274], ["Al", 0.6145, 0.4492, 0.1635], ["O", 0.2093, 0.063, 0.1205], ["O", 0.3881, 0.9669, 0.284], ["Al", 0.044, 0.7699, 0.2003], ["Ti", 0.8867, 0.3186, 0.1577], ["O", 0.5927, 0.3884, 0.658], ["O", 0.4379, 0.8052, 0.8234], ["O", 0.1938, 0.4352, 0.3282], ["O", 0.1498, 0.294, 0.5367], ["O", 0.0483, 0.7829, 0.5144], ["O", 0.9632, 0.0455, 0.4622], ["Ti", 0.6668, 0.7027, 0.4268], ["Ti", 0.1418, 0.3121, 0.7168], ["O", 0.0326, 0.1785, 0.6708], ["O", 0.1857, 0.9391, 0.8556], ["O", 0.5454, 0.1287, 0.1794], ["Ti", 0.959, 0.0502, 0.2936], ["Al", 0.5963, 0.0776, 0.526], ["O", 0.7367, 0.7372, 0.0164], ["Ti", 0.0516, 0.6655, 0.9519], ["O", 0.6483, 0.6007, 0.1687], ["O", 0.5951, 0.0437, 0.3728], ["O", 0.2106, 0.0565, 0.5597], ["Ti", 0.554, 0.2365, 0.0276], ["Al", 0.9037, 0.4045, 0.8717], ["O", 0.7628, 0.4316, 0.1026], ["O", 0.0291, 0.9426, 0.6626], ["Al", 0.1054, 0.6528, 0.4542], ["Ti", 0.6877, 0.5137, 0.7223], ["Ti", 0.8399, 0.1369, 0.9507], ["Ti", 0.6513, 0.9736, 0.2406], ["O", 0.2583, 0.6176, 0.4895], ["Al", 0.169, 0.199, 0.2027], ["O", 0.2182, 0.9061, 0.4036], ["O", 0.318, 0.8261, 0.6099], ["Ti", 0.3729, 0.1754, 0.8355], ["Ti", 0.2558, 0.4383, 0.0125], ["Al", 0.4959, 0.8698, 0.9584], ["O", 0.7533, 0.0268, 0.5655], ["Ti", 0.1948, 0.9342, 0.0102], ["O", 0.6125, 0.6106, 0.8179], ["O", 0.3871, 0.6096, 0.7126], ["O", 0.4005, 0.1615, 0.0053], ["O", 0.7059, 0.5433, 0.4125], ["O", 0.1904, 0.4025, 0.8717], ["O", 0.3435, 0.1841, 0.2695], ["O", 0.7612, 0.1438, 0.8081], ["O", 0.1256, 0.7915, 0.0637], ["O", 0.8031, 0.0206, 0.2516], ["O", 0.0177, 0.9133, 0.2474], ["O", 0.9786, 0.436, 0.1972], ["O", 0.8201, 0.9766, 0.0029], ["O", 0.1009, 0.6589, 0.2955], ["O", 0.6136, 0.2471, 0.4658], ["O", 0.2113, 0.4568, 0.6613], ["Ti", 0.1671, 0.889, 0.5555], ["O", 0.7542, 0.3882, 0.8175], ["O", 0.9923, 0.0728, 0.9036], ["Ti", 0.8032, 0.8519, 0.9099], ["Ti", 0.0822, 0.0559, 0.7786], ["O", 0.0398, 0.522, 0.5054], ["O", 0.202, 0.1803, 0.8174], ["O", 0.1413, 0.138, 0.3538], ["O", 0.7876, 0.7945, 0.4982], ["O", 0.8069, 0.8968, 0.7372], ["O", 0.9905, 0.4001, 0.7386], ["O", 0.3611, 0.5398, 0.9202], ["O", 0.1531, 0.5534, 0.0742], ["O", 0.388, 0.3891, 0.4842], ["O", 0.5255, 0.6956, 0.5049], ["O", 0.3657, 0.2799, 0.7023], ["Al", 0.11, 0.5145, 0.224], ["Ti", 0.6744, 0.002, 0.7327], ["O", 0.5738, 0.9121, 0.1005], ["O", 0.824, 0.5724, 0.6657], ["O", 0.2139, 0.3214, 0.1133], ["O", 0.927, 0.6784, 0.1455], ["Al", 0.6596, 0.2673, 0.7604], ["O", 0.9153, 0.5456, 0.947], ["Al", 0.6082, 0.7473, 0.1244], ["Al", 0.4216, 0.9013, 0.7032], ["Ti", 0.3868, 0.0466, 0.1485], ["Al", 0.4649, 0.6504, 0.8635], ["O", 0.8329, 0.3658, 0.5363], ["O", 0.1459, 0.641, 0.8329], ["O", 0.6249, 0.9292, 0.8701], ["O", 0.999, 0.1821, 0.1879], ["Al", 0.0821, 0.1484, 0.5173], ["O", 0.5, 0.7183, 0.0129], ["O", 0.5735, 0.3588, 0.2861], ["Ti", 0.225, 0.4364, 0.4849], ["Ti", 0.8723, 0.9164, 0.5725], ["O", 0.6466, 0.8028, 0.2808]]}, "structure_after_r2scan": {"lattice_angstrom": [[10.655, 0.018, -0.187], [0.018, 11.237, 0.068], [-0.187, 0.068, 11.36]], "sites_fractional": [["Al", 0.2684, 0.5288, 0.7894], ["O", 0.4717, 0.3888, 0.0723], ["Ti", 0.8213, 0.5772, 0.0796], ["O", 0.5501, 0.2605, 0.8739], ["Ti", 0.729, 0.378, 0.4159], ["Al", 0.3765, 0.6749, 0.5785], ["Al", 0.9298, 0.4711, 0.6063], ["O", 0.7369, 0.192, 0.0582], ["O", 0.5956, 0.1627, 0.6695], ["O", 0.8077, 0.2976, 0.2966], ["O", 0.4286, 0.1416, 0.4806], ["Ti", 0.2921, 0.0574, 0.394], ["Ti", 0.4669, 0.3003, 0.5787], ["O", 0.4121, 0.0382, 0.7906], ["O", 0.9349, 0.2846, 0.9733], ["O", 0.9532, 0.7777, 0.8931], ["O", 0.5467, 0.9486, 0.6272], ["Ti", 0.5106, 0.2136, 0.3265], ["O", 0.3531, 0.9394, 0.0216], ["Al", 0.5925, 0.4568, 0.1601], ["O", 0.2044, 0.0665, 0.1207], ["O", 0.4129, 0.9743, 0.2793], ["Al", 0.0562, 0.7742, 0.1897], ["Ti", 0.8627, 0.3092, 0.149], ["O", 0.5836, 0.3928, 0.6668], ["O", 0.4327, 0.8072, 0.8287], ["O", 0.1655, 0.4335, 0.3266], ["O", 0.1362, 0.2952, 0.5339], ["O", 0.0415, 0.7894, 0.4999], ["O", 0.9588, 0.0389, 0.4587], ["Ti", 0.6628, 0.7008, 0.4309], ["Ti", 0.152, 0.3059, 0.7131], ["O", 0.0336, 0.1699, 0.6697], ["O", 0.1973, 0.9325, 0.8402], ["O", 0.5496, 0.1392, 0.1808], ["Ti", 0.9538, 0.0438, 0.2911], ["Al", 0.593, 0.0808, 0.5328], ["O", 0.7469, 0.7336, 0.0274], ["Ti", 0.0559, 0.6615, 0.9526], ["O", 0.657, 0.5972, 0.1712], ["O", 0.6103, 0.0678, 0.3798], ["O", 0.2115, 0.0564, 0.5508], ["Ti", 0.5599, 0.2482, 0.0355], ["Al", 0.9155, 0.4006, 0.8708], ["O", 0.7278, 0.4129, 0.0808], ["O", 0.0335, 0.9372, 0.6596], ["Al", 0.0982, 0.6573, 0.4455], ["Ti", 0.6816, 0.5193, 0.7299], ["Ti", 0.8587, 0.1286, 0.9627], ["Ti", 0.6298, 0.9678, 0.2532], ["O", 0.2552, 0.6179, 0.488], ["Al", 0.1616, 0.1996, 0.2006], ["O", 0.2318, 0.9063, 0.3988], ["O", 0.3144, 0.8233, 0.6145], ["Ti", 0.3793, 0.1796, 0.8351], ["Ti", 0.2762, 0.43, 0.0187], ["Al", 0.4925, 0.8744, 0.9625], ["O", 0.7557, 0.0329, 0.5774], ["Ti", 0.1761, 0.9473, 0.9953], ["O", 0.6244, 0.6189, 0.8327], ["O", 0.393, 0.6076, 0.7176], ["O", 0.4087, 0.1687, 0.0062], ["O", 0.7108, 0.5454, 0.4119], ["O", 0.219, 0.3865, 0.8706], ["O", 0.3383, 0.1856, 0.2684], ["O", 0.7708, 0.1411, 0.8208], ["O", 0.137, 0.7996, 0.0563], ["O", 0.793, 0.0046, 0.2509], ["O", 0.0222, 0.9124, 0.2422], ["O", 0.9415, 0.457, 0.173], ["O", 0.8346, 0.9683, 0.005], ["O", 0.0998, 0.66, 0.2902], ["O", 0.6101, 0.2659, 0.4708], ["O", 0.2145, 0.4535, 0.6593], ["Ti", 0.1669, 0.8908, 0.546], ["O", 0.7601, 0.3893, 0.814], ["O", 0.0264, 0.0524, 0.9267], ["Ti", 0.8016, 0.8448, 0.9159], ["Ti", 0.0854, 0.0477, 0.7789], ["O", 0.0321, 0.5295, 0.5046], ["O", 0.2037, 0.171, 0.821], ["O", 0.1318, 0.1382, 0.35], ["O", 0.7801, 0.7977, 0.5014], ["O", 0.8077, 0.8938, 0.74], ["O", 0.9975, 0.3974, 0.7382], ["O", 0.3668, 0.5457, 0.9244], ["O", 0.1638, 0.5485, 0.0734], ["O", 0.38, 0.3931, 0.481], ["O", 0.5246, 0.6909, 0.5139], ["O", 0.3552, 0.2702, 0.6948], ["Al", 0.0933, 0.5175, 0.2118], ["Ti", 0.6773, 0.0035, 0.7391], ["O", 0.5801, 0.9166, 0.1022], ["O", 0.8176, 0.5711, 0.6612], ["O", 0.2038, 0.3219, 0.1134], ["O", 0.9496, 0.6751, 0.1215], ["Al", 0.6659, 0.2683, 0.7648], ["O", 0.9142, 0.5401, 0.9432], ["Al", 0.6164, 0.7473, 0.1284], ["Al", 0.4163, 0.9043, 0.7111], ["Ti", 0.3841, 0.0529, 0.1422], ["Al", 0.4675, 0.6566, 0.8707], ["O", 0.8395, 0.3613, 0.5338], ["O", 0.1431, 0.6251, 0.8326], ["O", 0.6279, 0.9263, 0.874], ["O", 0.9836, 0.1769, 0.1794], ["Al", 0.074, 0.1481, 0.5146], ["O", 0.4987, 0.7244, 0.0193], ["O", 0.5695, 0.3651, 0.283], ["Ti", 0.2076, 0.4385, 0.4814], ["Ti", 0.872, 0.9151, 0.5767], ["O", 0.6336, 0.7963, 0.2869]]}, "run_times": ["r²SCAN and HSE06 on the channel's crystal in our DFT code (4 atoms): 11 s on 16 vCPUs (Intel Xeon).", "melt, quench and vibrations of the glass with PET-MAD, 6 runs (112 atoms): 2,667 to 2,996 s each on 4 vCPUs (AMD EPYC).", "r²SCAN relaxation of the glass in our DFT code, 6 runs (112 atoms): 187 to 575 s each on 16 vCPUs (AMD EPYC, Intel Xeon).", "levels of the glass in our DFT code, once with HSE06 and twice with dielectric-dependent PBE0, 6 runs (112 atoms): 313 to 1,207 s each on 16 vCPUs (AMD EPYC, Intel Xeon).", "melt and quench of the insulator on the channel with PET-MAD, 10 runs (289 atoms): 1,029 to 2,101 s each on 16 vCPUs (AMD EPYC, Intel Xeon).", "r²SCAN relaxation of the stack in our DFT code, 10 runs (379 atoms): 300 to 1,077 s each on 16 vCPUs (AMD EPYC, Intel Xeon)."]}